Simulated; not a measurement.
{"formula": "Pb2YSbO6", "space_group": "C2/c", "property": "effective masses", "method": {"name": "r²SCAN without spin–orbit coupling or phonons, as the bare bands' conductivity masses, averaged over each edge's carriers at 300 K", "program": "The DFT code and BoltzTraP2 26.3.1", "known_error": "Without spin–orbit coupling, masses in compounds of Tl, Pb, Bi, Po or At can be far off, and in our tests on two lead chalcogenides were about four times the measured ones or more."}, "notes": ["A carrier's mass is the harmonic mean over directions.", "The distance to the next band is the least at one k-point, among the states within 0.1 eV of the edge.", "Spin–orbit coupling on its heavy atoms can change the masses markedly.", "Coordinates of k are in the reciprocal axes of the conventional cell.", "The remaining notes are on the crystal's structure and ground state.", "The gap in r²SCAN is typically 20 to 30% too narrow, by our tests.", "With spin–orbit coupling a gap in r²SCAN is usually too narrow, so it needn't be nearer the real one than the gap without."], "values": {"electron_mass_mₑ": 0.45, "electron_masses_by_direction_mₑ": {"at 2° from [10−1]": 0.29, "along b": 0.6, "at 2° from [101]": 0.65}, "electron_density_of_states_mass_mₑ": 0.47, "effective_density_of_conduction_states_at_300_K_per_cm3": 8.2e+18, "conduction_bottom_at": "zone-boundary point k = (1, 0, 0)", "distance_to_the_next_conduction_band_eV": 0.74, "hole_mass_mₑ": 1.5, "hole_masses_by_direction_mₑ": {"at 6° from [10−1]": 1.3, "along b": 1.6, "at 6° from [101]": 1.7}, "hole_density_of_states_mass_mₑ": 3.9, "effective_density_of_valence_states_at_300_K_per_cm3": 1.9e+20, "valence_top_at": "zone-boundary point k = (1, 0, 0)", "distance_to_the_next_valence_band_eV": 0.02}, "structure": {"cell": {"a": 10.228, "b": 5.858, "c": 10.189, "beta": 108.61}, "sites": [["Pb", "8f", 0.1325, 0.2134, 0.6274], ["Y", "4e", 0, 0.2531, 0.25], ["Sb", "4c", 0.25, 0.25, 0], ["O", "8f", 0.1006, 0.204, 0.085], ["O", "8f", 0.149, 0.0363, 0.85], ["O", "8f", 0.157, 0.4853, 0.3844]], "relaxed_in": "r²SCAN", "starting_structure": "a measured one from the Crystallography Open Database"}, "ground_state": {"method": "r²SCAN", "program": "dft", "energy_above_hull_meV_per_atom": 12, "magnetic_order": "none"}, "run_times": {"this_property": ["r²SCAN single point with band energies, 6 runs (20 atoms, 32 k-points): from 11 s (bands at 57 k-points) to 30 s (bands at 320 k-points) on 16 vCPUs (AMD EPYC), summing to 1.9 min.", "r²SCAN single point with band energies (20 atoms, 32 k-points, bands at 1 k-point): 11 s on 4 vCPUs (AMD EPYC).", "BoltzTraP2, band interpolation and Boltzmann transport (20 atoms, 5 bands, 723 irreducible k-points): 20 s on 4 vCPUs (AMD EPYC).", "Together these used 32 vCPU-minutes."]}}